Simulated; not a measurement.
{"formula": "Yb4Os6O19", "space_group": "I23", "property": "Bader charges", "method": {"name": "r²SCAN, with Bader's analysis of the density", "program": "our DFT code", "known_error": "In our tests on over 100 crystals, our DFT code's and VASP's mean charges of an element differed by 0.01 e in the median, and by about 0.3 e at most, in perchlorates, where our DFT code's match a calculation with all the electrons."}, "notes": ["Sites are numbered by element in the order of the structure's list, and are given only where an element's atoms differ by 0.05 e or more.", "A Bader charge is not an oxidation state: in a salt it's usually smaller, and in an alloy it also counts how the atoms share the space.", "Our own script averages the atoms' charges, and gives any maximum of the density on a bond between two like atoms of a non-metal or metalloid to those atoms.", "Electrons between the atoms, as in an electride, count as an atom's unless the density has a maximum there.", "The values leave out spin–orbit coupling.", "The remaining notes are on the crystal's structure and ground state.", "r²SCAN binds trivalent Yb too weakly, by about 0.6 eV for each Yb atom beyond its usual error, and divalent YbCl₂ by 0.4, in our tests against measurement. It also puts Yb's filled 4f levels too high, which narrows the gap of a compound of divalent Yb or closes it.", "The magnetic orders were compared without spin–orbit coupling, which is strong on Os, and can change which is lowest.", "r²SCAN can give a metal moments that are too large, or that the real one lacks, and can choose the wrong order."], "caution": "The crystal's structure or ground state is in some doubt; see the notes after the results.", "values": {"mean_charges_e": {"Yb": 2.08, "Os": 2.14, "O": -1.11}, "charges_of_unlike_sites_e": {"O1": -1.4, "O2": -1.12, "O3": -1.09}, "mean_basin_volumes_Å3": {"Yb": 14.0, "Os": 10.4, "O": 12.4}}, "structure": {"cell": {"a": 8.915}, "sites": [["Yb", "8c", 0.1458, 0.1458, 0.1458], ["Os", "12e", 0.3633, 0.5, 0], ["O", "2a", 0, 0, 0], ["O", "12d", 0.3189, 0, 0], ["O", "24f", 0.0154, 0.3404, 0.2823]], "relaxed_in": "r²SCAN", "starting_structure": "a guess, made by putting other elements into another crystal's structure, and relaxing or resizing it with learned potentials"}, "ground_state": {"method": "r²SCAN", "program": "our DFT code", "energy_above_hull_meV_per_atom": 27, "magnetic_order": "antiferromagnetic"}, "notes_on_the_results": {"notes": ["The remaining notes are on the crystal's structure and ground state.", "The ground state's Fermi level lies less than 0.1 eV below a gap of about 0.5 eV, with 6 holes between them for every 58 atoms.", "With an open 4f shell on Yb, the crystal may really have a gap: in our tests r²SCAN left none in NaYbS₂, to which HSE06 gave 2.2 eV."]}, "run_times": {"this_property": ["Our DFT code, r²SCAN single point with Bader charges (58 atoms, 128 k-points, spin-polarised): 9.7 min on 16 vCPUs (Intel Xeon)."]}}